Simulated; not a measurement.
{"formula": "Ca(VO)2(PO4)2·4H2O", "space_group": "P1", "property": "relaxed structure and formation energy", "method": {"name": "r²SCAN+U (U = 1 eV on V)", "program": "dft", "known_error": "On oxides and halides with a U in our tests, it missed measured formation enthalpies by 0.03 eV per atom and volumes by 1% on average. Its competing phases and elements may have used one too. Put on one zero, their energies agreed within 0.13 meV per atom in nine of ten, but about one magnetic run in fifty ended in another state."}, "notes": ["The hull is built from a list of measured and predicted phases of these elements, in the same method. Most of those were relaxed by a learned potential and then loosely by DFT, which in a few left the potential's cell as it was.", "The energies of the metals with a U, and of O₂, F₂ and Cl₂, each have a shift that is fitted to measured formation enthalpies.", "The formation energy leaves out zero-point energy, which matters with so much hydrogen.", "A label such as V1 counts that element's sites, in the structure's order.", "Our list of phases has no other structure of this formula, so none was compared.", "In our tests on six oxides and oxyhalides of Ti or V with one d electron, the gap in r²SCAN with a U was 0.1 to 0.7 eV too narrow in three, but about 0.8 too wide in the three whose measured gaps are only 0.1 to 0.2 eV.", "r²SCAN+U can choose the wrong magnetic order, or give one to a crystal that really has none.", "A U can give moments to a compound with one d electron that really has none, as it does the metal SrVO₃, and VO₂, whose ions really pair."], "caution": "Some of these results are doubtful; see the notes after them.", "structure": {"cell": {"a": 6.343, "b": 6.34, "c": 6.599, "alpha": 107.06, "beta": 94.07, "gamma": 89.69}, "sites": [["Ca", "1a", -0.0139, -0.0087, -0.0114], ["V", "1a", 0.2022, 0.5293, 0.6233], ["V", "1a", 0.6919, 0.9619, 0.4438], ["H", "1a", 0.105, 0.5558, 0.0434], ["H", "1a", 0.2954, 0.7223, 0.1273], ["H", "1a", 0.3349, 0.213, 0.9181], ["H", "1a", 0.3435, 0.2817, 1.1697], ["H", "1a", 0.6017, 0.751, 0.9455], ["H", "1a", 0.5429, 0.9937, 0.0551], ["H", "1a", 0.8158, 0.4645, 0.1584], ["H", "1a", 0.832, 0.3973, 0.9085], ["P", "1a", 0.1925, 0.9972, 0.5222], ["P", "1a", 0.693, 0.4976, 0.5391], ["O", "1a", 0.1684, 0.8551, 0.6732], ["O", "1a", 0.196, 0.4569, 0.3707], ["O", "1a", 0.1979, 0.6583, 0.0023], ["O", "1a", 0.2219, 0.234, 0.6719], ["O", "1a", 0.3417, 0.1561, 0.0416], ["O", "1a", 0.381, 0.9239, 0.3871], ["O", "1a", 0.514, 0.5717, 0.691], ["O", "1a", 0.6488, 0.8797, 0.0658], ["O", "1a", 0.6643, 0.2572, 0.404], ["O", "1a", 0.702, 0.6322, 0.3789], ["O", "1a", 0.7367, 0.0217, 0.6969], ["O", "1a", 0.893, 0.3737, 0.0393], ["O", "1a", 0.8966, 0.5358, 0.6895], ["O", "1a", 0.9959, 0.9732, 0.3638]], "relaxed_in": "r²SCAN+U (U = 1 eV on V)", "before_relaxation": {"source": "a measured one from the Crystallography Open Database", "space_group": "P1", "cell": {"a": 6.348, "b": 6.35, "c": 6.597, "alpha": 106.81, "beta": 94.09, "gamma": 90.02}, "sites": [["Ca", "1a", 0, 0, 0], ["V", "1a", 0.2002, 0.5282, 0.6235], ["V", "1a", 0.692, 0.9615, 0.443], ["H", "1a", 0.1222, 0.5624, 0.0418], ["H", "1a", 0.3216, 0.6099, 0.0386], ["H", "1a", 0.3576, 0.2512, 0.9624], ["H", "1a", 0.4204, 0.0634, 0.9648], ["H", "1a", 0.6015, 0.7496, 0.9554], ["H", "1a", 0.6097, 0.9887, 0.0548], ["H", "1a", 0.7622, 0.4525, 0.1252], ["H", "1a", 0.8886, 0.4246, 0.9208], ["P", "1a", 0.1928, 0.9977, 0.5252], ["P", "1a", 0.6923, 0.4968, 0.5384], ["O", "1a", 0.169, 0.855, 0.6755], ["O", "1a", 0.1852, 0.4561, 0.3718], ["O", "1a", 0.2014, 0.6587, 0.0034], ["O", "1a", 0.2206, 0.2341, 0.6737], ["O", "1a", 0.3577, 0.1614, 0.042], ["O", "1a", 0.3811, 0.9269, 0.3893], ["O", "1a", 0.513, 0.5677, 0.6885], ["O", "1a", 0.6588, 0.8734, 0.0625], ["O", "1a", 0.664, 0.2579, 0.4008], ["O", "1a", 0.7006, 0.6332, 0.3792], ["O", "1a", 0.7337, 0.0231, 0.6961], ["O", "1a", 0.8838, 0.3691, 0.0359], ["O", "1a", 0.8957, 0.5334, 0.6892], ["O", "1a", 0.9971, 0.9733, 0.367]]}}, "values": {"formation_energy_eV_per_atom": -2.009, "energy_above_hull_meV_per_atom": 0, "band_gap_eV": 2.07, "gap_is_direct": false, "least_direct_gap_eV": 2.2, "density_g_per_cm3": 2.86, "volume_Å3_per_atom": 9.37, "magnetic_order": "ferromagnetic", "kind_of_order_is_decided_in_this_method": false, "net_moment_μB_per_formula_unit": 2.0, "dimensions_of_bonding": 3, "is_polar": true, "nearest_neighbours_Å": {"H–O": 0.97, "P–O": 1.53, "V–O": 1.59, "Ca–O": 2.39}, "neighbours": {"Ca": "8 O (7 at 2.39 to 2.52 and 1 at 3.01 Å) [1 more O at 3.37 Å]", "V1 and V2": "6 O (1 at 1.59 to 1.60, 4 at 1.97 to 2.04 and 1 at 2.39 Å) [VO₆ octahedron, uneven bonds, angles 73 to 106°]", "H1, H2, H3, H4, H5 and H8": "1 O at 0.97 to 0.99 Å, facing 1 O at 1.77 to 1.96 Å (O–H···O 141 to 165°)", "H6 and H7": "1 O at 0.99 to 1.00 Å, facing 1 O at 1.65 to 1.73 Å (O–H···O 172 to 175°)", "P1 and P2": "4 O at 1.53 to 1.55 Å", "O1 and O14": "1 P at 1.54 to 1.55 Å, 1 V at 2.01 to 2.04 Å (P–O–V 124 to 130°) and 1 Ca at 2.39 to 2.51 Å", "O2": "1 V at 1.59 Å", "O3 and O8": "2 H at 0.98 to 1.00 Å (103 to 106° apart), 1 V at 2.39 Å and 1 Ca at 2.39 to 2.52 Å", "O4, O6, O7, O9 and O10": "1 P at 1.53 to 1.55 Å and 1 V at 1.97 to 2.01 Å (P–O–V 127 to 138°)", "O5 and O12": "2 H at 0.97 to 0.99 Å (108° apart) and 1 Ca at 2.42 to 2.45 Å", "O11": "1 V at 1.60 Å and 1 Ca at 2.46 Å", "O13": "1 P at 1.55 Å, 1 V at 2.01 Å (P–O–V 130°) and 1 Ca at 3.01 Å"}, "shortest_distances_of_other_pairs_Å": {"Ca–V": 3.54}, "lowest_mixture_of_other_formulas": [{"formula": "Ca(VO)2(PO4)2", "space_group": "Fdd2", "share_of_atoms": 0.556, "formation_energy_eV_per_atom": -2.728, "structure_is_from": "the Materials Project"}, {"formula": "H2O", "space_group": "Cmc2_1", "share_of_atoms": 0.444, "formation_energy_eV_per_atom": -1.094, "structure_is_from": "the Materials Project"}], "energy_above_that_mixture_meV_per_atom": -7}, "measured": ["The calculation began from the structure of COD 9012519 (Kang et al., Inorganic Chemistry, 1992, doi:10.1021/ic00049a007).", "Measured: volume 9.39 Å³/atom (diffraction).", "Measured: volume 9.40 Å³/atom (diffraction)."], "notes_on_the_results": {"notes": ["DFT reaches this structure both by itself and after a learned potential has taken the relaxation's first steps. No distortion of lower symmetry was looked for, except any that an order of spins or orbitals brings, so the crystal may be unstable against one.", "The lowest orders that were compared lie within 1 meV per magnetic atom of each other, so in this method the crystal would order only below about 10 K, if at all, unless other pairs of spins couple more strongly.", "Through its 8 O, Ca shares a face with 1 V, an edge with 1 V, and corners with 1 V and 3 P. Through its 6 O, V1 shares a face with 1 Ca, and corners with 4 P. Through its 6 O, V2 shares an edge with 1 Ca, and corners with 1 Ca and 4 P. Through its 4 O, P1 shares corners with 2 Ca and 4 V. Through its 4 O, P2 shares corners with 1 Ca and 4 V.", "The formation energy is relative to fcc Ca, V's fitted energy, H₂ molecules, black P (measured enthalpies usually start from red P or else from white P, which lies higher) and O₂'s fitted energy.", "The magnetic order is undecided, since the lowest states are too close to rank with confidence.", "Occupations of the d shells' natural orbitals, out of 1 for each spin, with U = 1 eV on V: V1, majority 0.99, 0.38, 0.28, 0.27, 0.23 and minority 0.32, 0.22, 0.21 × 2, 0.08; V2, majority 0.99, 0.37, 0.27 × 2, 0.23 and minority 0.32, 0.23, 0.21 × 2, 0.08.", "The electrons with a U may settle in several states, and this is the lowest that a search found in this cell.", "The band gap is indirect, from the zone-boundary point k = (0, 0, 0.5) to a point near k = (0.47, 0.51, −0.12). Both edges of the gap belong to the majority spin. The least direct gap within one spin lies at a point near k = (−0.02, 0.22, 0.02). Here k is in the reciprocal axes of the conventional cell."]}, "run_times": {"relaxation_and_ground_state": ["The learned potential PET-OMat, first guess at the structure, which DFT may not use (27 atoms): 17 s on 4 vCPUs (AMD EPYC).", "r²SCAN+U single point, 32 runs (spin-polarised): from 9 s (27 atoms, 3×3×3 k-mesh, light settings) to 93 s (54 atoms, 90 k-points) on 16 vCPUs (AMD EPYC), summing to 13 min.", "r²SCAN+U single point (27 atoms, 36 k-points, light settings): 16 s on 4 vCPUs (AMD EPYC).", "r²SCAN+U search for the lowest filling of the orbitals, 3 runs (27 atoms, 12 k-points, spin-polarised, light settings): 18 to 28 s each on 4 vCPUs (AMD EPYC), summing to 68 s.", "r²SCAN+U relaxation, 2 runs (27 atoms, spin-polarised): 26 s (36 k-points, 7 steps) and 39 s (3×3×3 k-mesh, 12 steps) on 16 vCPUs (AMD EPYC).", "r²SCAN+U single point with band energies, 2 runs (27 atoms, 180 k-points, spin-polarised): 54 s (bands at 45 k-points) and 85 s (bands at 156 k-points) on 16 vCPUs (AMD EPYC).", "Together these used 4.5 vCPU-hours."]}}